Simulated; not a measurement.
{"formula": "RaMgS2", "space_group": "Pmmn", "property": "refractive index and optical absorption", "method": {"name": "r²SCAN+rVV10 by independent particles, moved to HSE06's gap, without excitons, local fields, phonons or spin–orbit coupling", "program": "dft", "known_error": "In our tests on 54 crystals with direct gaps over 1.2 eV, it missed the refractive index measured below the gap by 3% on average, while Abbe numbers were about a quarter too high, and absorption near the edge was often only half the measured."}, "notes": ["The onsets share the error of HSE06's gap. In our tests on 150 semiconductors to which it gave 1 to 4 eV, HSE06 missed the measured gap by 0.3 eV on average, and was up to about 1 eV too narrow in ionic ones.", "The remaining notes are on the crystal's structure and ground state.", "Nearly all the compounds of Ra from which the hull is built are copies of like elements' compounds, so a missing competing phase is likelier than usual.", "The gap in r²SCAN+rVV10 is typically 20 to 30% too narrow, by our tests."], "structure": {"origin_choice": 2, "cell": {"a": 4.374, "b": 5.07, "c": 9.525}, "sites": [["Ra", "2a", 0.25, 0.25, 0.18], ["Mg", "2a", 0.25, 0.25, 0.5864], ["S", "2a", 0.25, 0.25, 0.8445], ["S", "2b", 0.25, 0.75, 0.5487]], "relaxed_in": "r²SCAN+rVV10", "starting_structure": "a guess, made by putting other elements into another crystal's structure, with its cell estimated from like compounds, by learned potentials and a fit to DFT's volumes"}, "values": {"refractive_index_at_long_wavelengths": 2.14, "electronic_permittivity": 4.58, "refractive_index_at_589_nm": 2.22, "refractive_index_at_589_nm_by_polarisation": {"along a": 2.2, "along b": 2.22, "along c": 2.23}, "birefringence_at_long_wavelengths": 0.027, "birefringence_at_589_nm": 0.034, "abbe_number": 21, "onset_of_direct_absorption_at_1_per_μm_eV": 3.98, "onset_above_band_gap_eV": 0.56, "onset_of_direct_absorption_at_10_per_μm_eV": 4.54, "direct_absorption_at_589_nm_per_μm": 0, "efficiency_of_an_ideal_solar_cell_0.5_μm_thick_by_direct_absorption_percent": 0.2}, "ground_state": {"method": "r²SCAN+rVV10", "program": "dft", "energy_above_hull_meV_per_atom": 3, "magnetic_order": "none"}, "notes_on_the_results": {"notes": ["Every transition is moved up by 0.58 eV, which makes the least direct gap 3.42 eV, as in HSE06. That is also its band gap.", "The transition across r²SCAN+rVV10's least direct gap, at Γ, is forbidden or nearly so: its Kane energy 2|p|²/m is under 0.01 eV. The first transition at that point whose mean Kane energy is 1 eV or more lies 0.77 eV higher.", "Direct absorption that is under 1 per μm, but can still matter in a thick piece, begins at the least direct gap of 3.42 eV.", "Some polarisation reaches 1 per μm at 3.79 eV, and at 4.23 eV all of them do, a spread of 0.44 eV. By axis, it is first reached at 3.79 eV along a, 4.00 eV along b and 4.23 eV along c.", "Up to 10 eV, the mean ε₂, smoothed by 0.1 eV, has a peak of 8.4 at 7.3 eV."]}, "run_times": {"this_property": ["HSE06 single point with band energies (8 atoms, 64 k-points, bands at 2 k-points): 17 s on 16 vCPUs (Intel Xeon).", "r²SCAN+rVV10 single point with independent-particle optics, 2 runs (8 atoms, 80 k-points): 33 s (1 k-point for the optics, 28 empty bands) and 4.4 min (49 empty bands, k·p interpolation between the k-points) on 4 vCPUs (Intel Xeon).", "Together these used 24 vCPU-minutes."]}}